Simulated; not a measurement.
{"formula": "Ca2HfTiO6", "space_group": "P2_1/c", "property": "relaxed structure and formation energy", "method": {"name": "r²SCAN", "program": "dft", "known_error": "On oxides and halides in our tests, it missed measured formation enthalpies by 0.07 eV per atom and volumes by 1% on average. Its competing phases and elements may have used any of our builds. Put on one zero, their energies agreed within 0.13 meV per atom in nine of ten, but about one magnetic run in fifty ended in another state."}, "notes": ["A learned potential took the relaxation's first steps, and DFT finished it. No distortion of lower symmetry was looked for, except any that an order of spins or orbitals brings, so the crystal may be unstable against one.", "The values with spin–orbit coupling rest on a further run, with no atom moved. All the others leave it out.", "The hull is built from a list of measured and predicted phases of these elements, in the same method. Most of those were relaxed by a learned potential and then loosely by DFT, which in a few left the potential's cell as it was.", "In our tests the cohesive energies of 22 transition metals missed by 0.4 eV per atom on average, and a compound carries its elements' errors in proportion.", "A label such as O1 counts that element's sites, in the structure's order.", "The formation energy is relative to fcc Ca, hcp Hf, ω-Ti (lower in r²SCAN than its usual form) and O₂ molecules.", "In a wide-gap oxide of Ti, V, Nb, Ta, Mo or W, the gap in r²SCAN is typically 0 to 15% below the measured edge of absorption, by our tests."], "structure": {"cell": {"a": 5.458, "b": 5.6, "c": 9.501, "beta": 124.85}, "sites": [["Ca", "4e", 0.2618, 0.0479, 0.7501], ["Hf", "2a", 0, 0, 0], ["Ti", "2d", 0.5, 0, 0.5], ["O", "4e", 0.1656, 0.0288, 0.2572], ["O", "4e", 0.2587, 0.6991, 0.0477], ["O", "4e", 0.3524, 0.2117, 0.0489]], "relaxed_in": "r²SCAN", "before_relaxation": {"source": "a calculated one from the Alexandria database", "space_group": "P2_1/c", "cell": {"a": 5.5, "b": 5.641, "c": 9.574, "beta": 124.85}, "sites": [["Ca", "4e", 0.2616, 0.0472, 0.7501], ["Hf", "2a", 0, 0, 0], ["Ti", "2d", 0.5, 0, 0.5], ["O", "4e", 0.1655, 0.0285, 0.2565], ["O", "4e", 0.2583, 0.7002, 0.0474], ["O", "4e", 0.3507, 0.2115, 0.0486]]}}, "values": {"formation_energy_eV_per_atom": -3.538, "energy_above_hull_meV_per_atom": 12, "cohesive_energy_eV_per_atom": 6.76, "band_gap_eV": 3.46, "gap_is_direct": true, "least_direct_gap_eV": 3.46, "density_g_per_cm3": 5.61, "volume_Å3_per_atom": 11.92, "magnetic_order": "none", "formation_energy_with_spin_orbit_eV_per_atom": -3.538, "band_gap_with_spin_orbit_eV": 3.44, "least_direct_gap_with_spin_orbit_eV": 3.44, "dimensions_of_bonding": 3, "is_polar": false, "nearest_neighbours_Å": {"Ti–O": 1.97, "Hf–O": 2.07, "Ca–O": 2.33}, "neighbours": {"Ca": "8 O at 2.33 to 2.76 Å [2 more O at 3.19 to 3.28 Å]", "Hf": "6 O (4 at 2.07 and 2 at 2.08 Å) [HfO₆ octahedron]", "Ti": "6 O at 1.97 Å [TiO₆ octahedron]", "O1": "1 Ti at 1.97 Å, 1 Hf at 2.07 Å (Ti–O–Hf 150°) and 2 Ca at 2.33 and 2.44 Å", "O2": "1 Ti at 1.97 Å, 1 Hf at 2.08 Å (Ti–O–Hf 151°) and 3 Ca (1 at 2.36, 1 at 2.61 and 1 at 2.76 Å)", "O3": "1 Ti at 1.97 Å, 1 Hf at 2.07 Å (Ti–O–Hf 150°) and 3 Ca (1 at 2.37, 1 at 2.61 and 1 at 2.75 Å)"}, "shortest_distances_of_other_pairs_Å": {"Ca–Ti": 3.19, "Ca–Hf": 3.2, "Ca–Ca": 3.82, "Hf–Ti": 3.9}, "lowest_mixture_of_other_formulas": [{"formula": "CaHfO3", "space_group": "Pnma", "share_of_atoms": 0.5, "formation_energy_eV_per_atom": -3.654, "structure_is_from": "the Materials Project"}, {"formula": "CaTiO3", "space_group": "Pnma", "share_of_atoms": 0.5, "formation_energy_eV_per_atom": -3.447, "structure_is_from": "the Materials Project"}], "energy_above_that_mixture_meV_per_atom": 12}, "notes_on_the_results": {"notes": ["Through its 8 O, Ca shares faces with 1 Hf and 1 Ti, edges with 4 Ca, 2 Hf and 2 Ti, and corners with 6 Ca, 1 Hf and 1 Ti. Through its 6 O, Hf shares faces with 2 Ca, edges with 4 Ca, and corners with 2 Ca and 6 Ti. Through its 6 O, Ti shares faces with 2 Ca, edges with 4 Ca, and corners with 2 Ca and 6 Hf.", "Another structure of this formula, one from the Materials Project in space group Fm-3m, lies 116 meV per atom above the crystal.", "No moments survive from a start with parallel spins.", "The band gap is direct, at Γ."]}, "run_times": {"relaxation_and_ground_state": ["The learned potential PET-MAD, first guess at the structure, which DFT may not use (20 atoms): 13 s on 4 vCPUs (AMD EPYC).", "r²SCAN single point, 2 runs (20 atoms): 9 s (24 k-points) and 19 s (36 k-points, spin-polarised) on 4 vCPUs (AMD EPYC).", "r²SCAN single point (20 atoms, 160 k-points): 7 s on 16 vCPUs (AMD EPYC).", "r²SCAN relaxation (20 atoms, 36 k-points, 5 steps): 9 s on 16 vCPUs (AMD EPYC).", "r²SCAN single point with band energies (20 atoms, 36 k-points, bands at 91 k-points): 12 s on 16 vCPUs (AMD EPYC).", "r²SCAN single point with band energies (20 atoms, 36 k-points, bands at 11 k-points): 15 s on 4 vCPUs (AMD EPYC).", "r²SCAN+SOC single point with band energies (20 atoms, 24 k-points, bands at 12 k-points): 22 s on 16 vCPUs (AMD EPYC).", "Together these used 17 vCPU-minutes."]}}